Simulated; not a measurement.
{"formula": "BaAlGeH", "space_group": "P3m1", "property": "lattice thermal conductivity", "of": {"temperature_K": 600}, "method": {"name": "the phonons' Boltzmann equation with three-phonon, four-phonon and isotope scattering, and wave-like tunnelling between branches, on forces from r²SCAN", "program": "The DFT code, and phono3py 4.13, with our own scripts for the force constants, the four-phonon rates and the isotopes' scattering", "known_error": "In our test of r²SCAN near 300 K on 44 crystals that are bonded in three dimensions, it lay typically 13% above single crystals' measured values and 50% above polycrystals', and one in ten was off by a factor of 2. None of those was a metal or a magnet, or held hydrogen. Our first tests had four-phonon rates from the quartic constants alone. With this record's method, on r²SCAN's or r²SCAN+rVV10's forces from the DFT code, 68 crystals' conductivities near 300 K lay a median of 12% above their measured values, and missed them by a factor of 1.3 on average. Most of those have no molecular ion."}, "notes": ["The conductivity is a mean over directions, for the perfect lattice as it is at 0 K, whether or not that survives to this temperature.", "The force constants were fitted to the forces in 150 randomly displaced supercells, with Born charges found by perturbation theory with r²SCAN.", "The strongest bonds set the cubic forces' share, which says little of a loosely held atom.", "The carriers' medians are weighted by the heat that each mode carries, and that of the free path needn't be the product of the other two. These medians follow whichever modes still carry the heat, so more scattering can raise them.", "Branches are counted from the lowest at each wavevector.", "The phonons' mesh has 3,757 wavevectors, and a listed mode's share of the heat is that of all its equivalent wavevectors together. The modes nearest Γ also stand for the longer waves that the mesh misses, so their shares, and those of the lowest frequencies, depend on the mesh. The four-phonon rates are sampled at random, so the lifetime and share of a mode that is scattered mostly that way can be far off.", "Tunnelling between branches is in the conductivity, and is left out of the shares of the heat and of the medians.", "The grains' walls are taken to scatter every phonon. The values by axis within one grain include tunnelling.", "Hydrogen's zero-point motion is large, and its effect on the force constants is left out. In our test, r²SCAN gave LiH 1.5 times its measured conductivity, and NaH 3 times a pressed pellet's.", "Wavevectors q are in the reciprocal axes of the conventional cell."], "values": {"conductivity_W_per_m_K": 3.7, "conductivity_by_axis_W_per_m_K": {"a": 4.2, "b": 4.2, "c": 2.9}, "isotopically_pure_conductivity_W_per_m_K": 3.8, "conductivity_in_100_nm_grains_W_per_m_K": 2.9, "conductivity_by_axis_within_one_100_nm_grain_W_per_m_K": {"a": 3.2, "b": 3.2, "c": 2.1}, "frequency_below_which_heat_is_carried_in_100_nm_grains_cm-1": {"50%": 70, "90%": 135}, "percent_of_heat_by_the_lowest_three_branches_in_100_nm_grains": 75, "lattice_thermal_diffusivity_mm2_per_s": 2.2, "isochoric_heat_capacity_MJ_per_m3_K": 1.72, "heat_carriers": {"median_free_path_nm": null, "median_speed_km_per_s": 2.3, "median_lifetime_ps": null, "percent_of_heat_capacity_that_carries_half_the_heat": null}, "frequency_below_which_heat_is_carried_cm-1": {"50%": 62, "90%": 129}, "percent_of_heat_by_frequency_cm-1": {"0 to 20": 9, "20 to 40": 15, "40 to 60": 21, "60 to 80": 26, "80 to 100": 9, "100 to 120": 6, "120 to 140": 8, "140 to 160": 2, "over 160": 4}, "percent_of_heat_by_branch": {"1": 26, "2": 26, "3": 28, "4": 3, "5": 8, "6": 6, "7 to 12": 3}, "modes_that_carry_the_most_heat": [{"branch": 3, "at": "q = (1/17, 0, 0)", "equivalent_wavevectors": 6, "frequency_cm-1": 27, "speed_km_per_s": 5.2, "lifetime_ps": null, "percent_of_heat": null}, {"branch": 2, "at": "q = (1/17, 0, 0)", "equivalent_wavevectors": 6, "frequency_cm-1": 17, "speed_km_per_s": 3.3, "lifetime_ps": null, "percent_of_heat": null}, {"branch": 2, "at": "q = (0, 1/17, 1/13)", "equivalent_wavevectors": 6, "frequency_cm-1": 18, "speed_km_per_s": 2.6, "lifetime_ps": null, "percent_of_heat": null}, {"branch": 3, "at": "q = (1/17, 0, 1/13)", "equivalent_wavevectors": 6, "frequency_cm-1": 31, "speed_km_per_s": 4.2, "lifetime_ps": null, "percent_of_heat": null}, {"branch": 1, "at": "q = (1/17, 0, 1/13)", "equivalent_wavevectors": 6, "frequency_cm-1": 20, "speed_km_per_s": 2.9, "lifetime_ps": null, "percent_of_heat": null}, {"branch": 1, "at": "q = (0, 1/17, 1/13)", "equivalent_wavevectors": 6, "frequency_cm-1": 18, "speed_km_per_s": 2.4, "lifetime_ps": null, "percent_of_heat": null}, {"branch": 3, "at": "q = (0, 0, 1/13)", "equivalent_wavevectors": 2, "frequency_cm-1": 19, "speed_km_per_s": 4.0, "lifetime_ps": null, "percent_of_heat": null}, {"branch": 3, "at": "q = (1/17, 1/17, 1/13)", "equivalent_wavevectors": 12, "frequency_cm-1": 50, "speed_km_per_s": 4.7, "lifetime_ps": null, "percent_of_heat": null}], "heat_capacity_weighted_anharmonic_linewidth_percent_of_frequency": 2.6, "that_linewidth_without_four_phonon_scattering_percent": 1.1, "cubic_forces_at_classical_thermal_displacements_percent_of_harmonic": 28, "four_phonon_percent_of_heat_carrying_phonons_scattering": 19, "tunnelling_percent_of_conductivity": 2}, "structure": {"cell": {"a": 4.345, "c": 5.264}, "sites": [["Ba", "1a", 0, 0, 0], ["Al", "1b", "1/3", "2/3", 0.4603], ["Ge", "1c", "2/3", "1/3", 0.5478], ["H", "1b", "1/3", "2/3", 0.1334]], "relaxed_in": "r²SCAN", "starting_structure": "a measured one, of the deuterated compound, from the Crystallography Open Database"}, "ground_state": {"method": "r²SCAN", "program": "dft", "energy_above_hull_meV_per_atom": 0, "magnetic_order": "none"}, "notes_on_the_results": {"notes": ["The isotopes' scattering is by Tamura's formula, with each atom's density of modes from our own sum over 83,333 wavevectors, in place of phono3py's widths.", "The four-phonon rates are our own sum of the golden rule. Beside the quartic constants, their amplitude has the cubic ones in second order, which cancel much of the quartic term where stiff bonds swing. Here four-phonon scattering still gives much of the mean linewidth. Small errors in the fitted constants can spoil that cancellation, so the linewidth may be too high, and the conductivity too low.", "Resonances, which the three-phonon rates already count, are subtracted from the four-phonon ones, and a rate that then falls below zero is set to zero.", "In a piezoelectric crystal single modes' lifetimes are sensitive to the dynamical quadrupoles, which are left out. So the listed modes have no lifetimes or shares of the heat, and only the speed is given for the carriers.", "The conductivity would be 34% higher without four-phonon scattering, and 1% lower in the relaxation-time approximation.", "Our own correction for the longest sound waves, which phono3py's mesh samples poorly, gives 6% of the conductivity.", "By the fitted force constants, the lowest optical mode at Γ is 107 cm⁻¹, moving the atoms mostly along c, with 64% of its kinetic energy on Ge and 36% on Ba; and the lowest mode of the waves that double the cell, at L, is 70 cm⁻¹, moving the atoms mostly along c, with 82% of its kinetic energy on Ba and 15% on Ge. A mode can be low because its atoms are heavy, so these shares needn't show which atom is held most loosely.", "A separate calculation of its harmonic spectrum, by frozen waves, found no imaginary mode at its own wavevectors.", "The remaining notes are on the crystal's structure and ground state.", "At its size, the gap in r²SCAN is typically 20 to 40% too narrow, by our tests, and can be under half the real one."]}, "run_times": {"this_property": ["Drawing of randomly displaced supercells: 1 s on 4 vCPUs (AMD EPYC).", "r²SCAN single point, 148 runs: from 6 s (16 atoms, 16 k-points) to 23 s (28 atoms, 16 k-points) on 4 vCPUs (AMD EPYC), summing to 33 min.", "r²SCAN single point, 6 runs (32 atoms): from 8 s (18 k-points) to 14 s (3×3×3 k-mesh) on 16 vCPUs (AMD EPYC), summing to 60 s.", "r²SCAN DFPT permittivity and Born charges with their ground state (4 atoms, 288 k-points, 972-point k-mesh for the density and further k-points of its own for the field's response): 95 s on 4 vCPUs (AMD EPYC).", "phono3py and our own script, phonon Boltzmann transport with three-phonon scattering and randomly sampled four-phonon processes, after a fit of force constants to given forces (4 atoms, 3,757 three-phonon q-points): 13 min on 16 vCPUs (Intel Xeon).", "Together these used 6.0 vCPU-hours."]}}